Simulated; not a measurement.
{"formula": "FeNiAs4", "space_group": "P2/m", "property": "electric field gradients and quadrupole couplings", "method": {"name": "r²SCAN", "program": "our DFT code", "known_error": "In our tests on 74 crystals, none a known magnet or with a U, 83 quadrupole couplings lay typically 10% from the measured ones, but small ones can be far off, and in four salts with nearly degenerate d orbitals Fe's Mössbauer splittings were mostly 1.6 to 3 times too large."}, "notes": ["The gradients are for atoms at rest. Vzz is the tensor's principal value of largest size. A coupling is the size of eQVzz/h, for the isotope's tabulated quadrupole moment Q (Stone, IAEA, INDC(NDS)-0833, 2021). A site's number counts its element's sites in the structure's order.", "The gradient at Ni is less sure than the known error says. In our repeats of gradients over 0.3 × 10²¹ V/m² that passed our other checks, our DFT code's and VASP's sizes differed by over a quarter at 17 of 48 sites of Ni and 12 of 44 of Ir, against 4% of all others.", "The gradients are those of the magnetic state, whose order, uneven filling of the orbitals or slight distortion can give a site a gradient or an asymmetry that the structure's symmetry forbids. Where it makes a site's atoms differ, the largest is given. An NQR line leaves out the hyperfine field of that order, which would split it.", "The remaining notes are on the crystal's structure and ground state.", "r²SCAN can give a metal moments that are too large, or that the real one lacks, and can choose the wrong order."], "caution": "Some of these results are doubtful; see the notes after them.", "structure": {"cell": {"a": 5.076, "b": 3.156, "c": 5.892, "beta": 90.17}, "sites": [["Fe", "1a", 0, 0, 0], ["Ni", "1h", 0.5, 0.5, 0.5], ["As", "2m", 0.1842, 0, 0.3631], ["As", "2n", 0.3111, 0.5, 0.8692]], "relaxed_in": "r²SCAN", "starting_structure": "a calculated one from the Materials Project"}, "values": {"sites": {"Fe": {"Vzz_1e21_V_per_m2": 7.29, "asymmetry": 0.86}, "Ni": {"Vzz_1e21_V_per_m2": -2.32, "asymmetry": 0.72, "isotope": "61Ni", "quadrupole_coupling_size_MHz": 9.09, "highest_NQR_line_MHz": 4.92}, "As1": {"Vzz_1e21_V_per_m2": -16.0, "asymmetry": 0.31, "Vzz_axis": "towards a neighbouring Fe", "isotope": "75As", "quadrupole_coupling_size_MHz": 121, "highest_NQR_line_MHz": 61.2}, "As2": {"Vzz_1e21_V_per_m2": -11.6, "asymmetry": 0.35, "Vzz_axis": "at 44° to its shortest bond (to Fe)", "isotope": "75As", "quadrupole_coupling_size_MHz": 87.1, "highest_NQR_line_MHz": 44.4}}}, "ground_state": {"method": "r²SCAN", "program": "our DFT code", "energy_above_hull_meV_per_atom": 0, "magnetic_order": "antiferromagnetic"}, "notes_on_the_results": {"notes": ["By Löwdin's projections, As1's p orbital along the axis of Vzz holds 1.29 electrons, and the two across it 1.08 each on average; As2's p orbital along the axis of Vzz holds 1.27 electrons, and the two across it 1.09 each on average. These counts move charge from anions to cations, so they compare only between sites with like neighbours, and to about 0.03 electron. In our tests such counts followed large changes of a gradient, but not always those of about 10%.", "At Fe and Ni, a coarser mesh of k-points may change the gradient by up to a quarter, or by 0.04 × 10²¹ V/m² where it is small.", "Where the asymmetry is near 1, Vzz's sign and axis say little."]}, "run_times": {"this_property": ["Our DFT code, r²SCAN single point with electric field gradients, 2 runs (12 atoms, spin-polarised): 34 s (462 k-points) and 58 s (960 k-points) on 16 vCPUs (AMD EPYC).", "Our DFT code, r²SCAN single point (12 atoms, 480 k-points, spin-polarised): 44 s on 16 vCPUs (AMD EPYC).", "Together these used 36 vCPU-minutes."]}}